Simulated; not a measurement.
{"material": "Zn₀.₃₇₅Cd₀.₆₂₅S₀.₅₆₂₅Se₀.₄₃₇₅/AlAs on GaAs(110)", "family": "junctions between semiconductors of different families", "design": {"substrate": "GaAs", "face": "110", "first": "Zn0.375Cd0.625S0.5625Se0.4375", "second": "AlAs"}, "junction": "Zn₀.₃₇₅Cd₀.₆₂₅S₀.₅₆₂₅Se₀.₄₃₇₅/AlAs on GaAs(110)", "substrate": "GaAs", "face": "110", "method": "VASP. Each layer is strained to the substrate's lattice and relaxed in r²SCAN+rVV10. Its band edges are HSE06's, plus the shift that spin–orbit coupling gives the valence edge in r²SCAN. A superlattice of the two, relaxed in r²SCAN, lines them up. An alloy's conduction edge is the centre of its lowest unfolded valley. Its valence edge comes from the centre of its cell's three top levels, split again by the standard three-band formula, with its parents' calculated splitting under this strain and the cell's own strength of spin–orbit coupling.", "check_against_measurements": {"summary": "Against 14 measured junctions between families, the barrier for holes missed by 0.38 eV on average and by up to 0.75. Ten have germanium or its tin alloy as one side, six of them from one laboratory, and all ten steps came out too large in size. Only two join a III–V to a II–VI, and both came out about 0.2 eV too small. The other two, with silicon and copper chloride, came out 0.6 eV too small, and silicon-rich layers were left out of these rules after that was seen. Ten were measured on (001), where the offset depends on the interface's make-up, and all were calculated on (110). Barriers for electrons missed by 0.34 on average, their changes were no better than predicting none, and the gaps weren't scored.", "properties": {"barrier for holes": {"bar": "missed, with values 0.38 eV off on average against a bar of 0.34, though its error in a change is 0.17 where predicting no change has 0.49", "least_change_taken_as_resolved": "0.65 eV"}}, "failed": {"barrier for electrons": "an error in a change of 0.34 eV, against a bar of 0.17 and 0.33 for predicting no change"}}, "limits": "The atoms are at rest and the interfaces abrupt. Each layer is taken as coherent and uniform, whether or not it could be grown so. This method's gaps are mostly too small, by up to about 0.3 eV in cubic III–V compounds, 0.5 in cubic II–VI ones and 0.9 in ZnO, so it can close a narrow gap that is really open. Real interfaces between families mix and dope each other, which is left out. Against the centre of the top levels in cells of 256 atoms, in r²SCAN without spin–orbit coupling, an alloy's valence edge was mostly within 0.04 eV, but up to 0.12 too low in alloys of very unlike anions, whose highest, partly localised level lay up to 0.18 above it. The small cell also mixes the valleys, so the conduction edge can lie 0.3 eV above the cell's lowest level, and is then uncertain by about 0.1.", "definition": "A barrier is the step in energy that a carrier meets in passing from the first layer into the second, as the mean of the superlattice's two interfaces. For electrons it is the second layer's conduction edge less the first's, and for holes the first layer's valence edge less the second's.", "barriers_eV": {"HSE06": {"electrons": 0.669, "holes": -0.632}, "HSE06 with spin–orbit coupling": {"electrons": 0.669, "holes": -0.675}}, "alignment_as_calculated": "of type II, with electrons in the first layer and holes in the second, whose edges lie 1.30 eV apart", "first_layer": {"material": "Zn0.375Cd0.625S0.5625Se0.4375", "cell": "one special quasirandom structure of 32 atoms", "unstrained_a_by_Vegards_law_A": 5.793, "mean_strain_in_plane_percent": -2.45, "strain_along_growth_axis_percent": 2.53, "mean_tensile_stress_in_plane_GPa": -2.0, "mean_bond_lengths_A": {"Cd–S": 2.52, "Cd–Se": 2.614, "Zn–S": 2.339, "Zn–Se": 2.446}, "band_gap_eV": {"HSE06": 2.026, "HSE06 with spin–orbit coupling": 1.975}, "HSE06_valleys_above_conduction_edge_eV": {"Γ": [0.0], "L": [1.86, 1.86, 1.48, 1.49], "X": [1.98, 1.98, 1.62], "Δ": [2.09, 2.09, 1.78]}, "splitting_of_top_two_valence_bands_from_its_parents_under_this_strain_eV": 0.104, "small_cells_own_highest_level_above_the_valence_edge_eV": 0.03, "structure_before_relaxing": {"cell_A": [[7.992, 0.0, 0.0], [0.0, 11.302, 0.0], [0.0, 0.0, 8.315]], "symbols": ["Zn", "S", "Zn", "S", "Cd", "Se", "Cd", "S", "Zn", "Se", "Cd", "S", "Zn", "Se", "Cd", "S", "Cd", "S", "Zn", "Se", "Cd", "S", "Cd", "Se", "Zn", "S", "Cd", "S", "Cd", "Se", "Cd", "Se"], "positions_A": [[0.0, 0.0, 1.039], [0.0, 1.413, 3.118], [1.998, 2.826, 3.118], [1.998, 4.238, 1.039], [0.0, 0.0, 5.197], [0.0, 1.413, 7.276], [1.998, 2.826, 7.276], [1.998, 4.238, 5.197], [0.0, 5.651, 1.039], [0.0, 7.064, 3.118], [1.998, 8.476, 3.118], [1.998, 9.889, 1.039], [0.0, 5.651, 5.197], [0.0, 7.064, 7.276], [1.998, 8.476, 7.276], [1.998, 9.889, 5.197], [3.996, 0.0, 1.039], [3.996, 1.413, 3.118], [5.994, 2.826, 3.118], [5.994, 4.238, 1.039], [3.996, 0.0, 5.197], [3.996, 1.413, 7.276], [5.994, 2.826, 7.276], [5.994, 4.238, 5.197], [3.996, 5.651, 1.039], [3.996, 7.064, 3.118], [5.994, 8.476, 3.118], [5.994, 9.889, 1.039], [3.996, 5.651, 5.197], [3.996, 7.064, 7.276], [5.994, 8.476, 7.276], [5.994, 9.889, 5.197]]}, "structure_after_relaxing": {"cell_A": [[7.992, 0.0, 0.0], [0.0, 11.302, 0.0], [0.0, 0.0, 8.4]], "symbols": ["Zn", "S", "Zn", "S", "Cd", "Se", "Cd", "S", "Zn", "Se", "Cd", "S", "Zn", "Se", "Cd", "S", "Cd", "S", "Zn", "Se", "Cd", "S", "Cd", "Se", "Zn", "S", "Cd", "S", "Cd", "Se", "Cd", "Se"], "positions_A": [[0.019, 0.051, 1.163], [0.027, 1.517, 2.992], [1.968, 2.88, 3.096], [2.015, 4.25, 1.194], [0.04, 0.136, 5.118], [0.035, 1.299, 7.471], [1.997, 3.01, 7.384], [1.916, 4.122, 5.097], [0.081, 5.537, 1.097], [0.037, 6.847, 3.153], [2.008, 8.537, 3.125], [1.897, 10.0, 1.09], [0.074, 5.515, 5.203], [0.045, 6.75, 7.349], [1.944, 8.574, 7.398], [2.007, 9.876, 5.239], [3.994, 0.109, 1.09], [3.967, 1.625, 3.122], [6.021, 2.77, 3.09], [5.975, 4.281, 1.185], [3.936, 0.185, 5.193], [3.946, 1.434, 7.36], [5.975, 2.882, 7.393], [6.079, 4.134, 5.11], [3.911, 5.602, 1.167], [3.962, 6.976, 3.014], [5.986, 8.442, 3.05], [6.107, 10.012, 1.089], [3.941, 5.649, 5.16], [3.965, 6.9, 7.49], [6.058, 8.476, 7.473], [5.966, 9.851, 5.242]]}}, "second_layer": {"material": "AlAs", "cell": "four atoms", "unstrained_a_by_Vegards_law_A": 5.665, "mean_strain_in_plane_percent": -0.25, "strain_along_growth_axis_percent": 0.19, "mean_tensile_stress_in_plane_GPa": -0.4, "mean_bond_lengths_A": {"Al–As": 2.451}, "band_gap_eV": {"HSE06": 2.063, "HSE06 with spin–orbit coupling": 1.969}, "HSE06_valleys_above_conduction_edge_eV": {"X": [0.01, 0.01, -0.0], "Δ": [0.16, 0.16, 0.15], "L": [0.86, 0.86, 0.82, 0.82], "Γ": [0.85]}, "r2SCAN_splitting_of_top_two_valence_bands_eV": 0.02, "structure_before_relaxing": {"cell_A": [[3.996, 0.0, 0.0], [0.0, 5.651, 0.0], [0.0, 0.0, 4.012]], "symbols": ["Al", "As", "Al", "As"], "positions_A": [[0.0, 0.0, 1.003], [0.0, 1.413, 3.009], [1.998, 2.826, 3.009], [1.998, 4.238, 1.003]]}, "structure_after_relaxing": {"cell_A": [[3.996, 0.0, 0.0], [0.0, 5.651, 0.0], [0.0, 0.0, 4.013]], "symbols": ["Al", "As", "Al", "As"], "positions_A": [[-0.0, 0.001, 1.003], [0.0, 1.411, 3.01], [1.998, 2.827, 3.01], [1.998, 4.237, 1.003]]}}, "superlattice_before_relaxing": {"cell_A": [[7.992, 0.0, 0.0], [0.0, 11.302, 0.0], [0.0, 0.0, 32.853]], "symbols": ["Zn", "S", "Zn", "S", "Cd", "Se", "Cd", "S", "Zn", "Se", "Cd", "S", "Zn", "Se", "Cd", "S", "Cd", "S", "Zn", "Se", "Cd", "S", "Cd", "Se", "Zn", "S", "Cd", "S", "Cd", "Se", "Cd", "Se", "Zn", "S", "Zn", "S", "Cd", "Se", "Cd", "S", "Zn", "Se", "Cd", "S", "Zn", "Se", "Cd", "S", "Cd", "S", "Zn", "Se", "Cd", "S", "Cd", "Se", "Zn", "S", "Cd", "S", "Cd", "Se", "Cd", "Se", "Al", "As", "Al", "As", "Al", "As", "Al", "As", "Al", "As", "Al", "As", "Al", "As", "Al", "As", "Al", "As", "Al", "As", "Al", "As", "Al", "As", "Al", "As", "Al", "As", "Al", "As", "Al", "As", "Al", "As", "Al", "As", "Al", "As", "Al", "As", "Al", "As", "Al", "As", "Al", "As", "Al", "As", "Al", "As", "Al", "As", "Al", "As", "Al", "As", "Al", "As", "Al", "As", "Al", "As", "Al", "As"], "positions_A": [[0.019, 0.051, 1.163], [0.027, 1.517, 2.992], [1.968, 2.88, 3.096], [2.015, 4.25, 1.194], [0.04, 0.136, 5.118], [0.035, 1.299, 7.471], [1.997, 3.01, 7.384], [1.916, 4.122, 5.097], [0.081, 5.537, 1.097], [0.037, 6.847, 3.153], [2.008, 8.537, 3.125], [1.897, 10.0, 1.09], [0.074, 5.515, 5.203], [0.045, 6.75, 7.349], [1.944, 8.574, 7.398], [2.007, 9.876, 5.239], [3.994, 0.109, 1.09], [3.967, 1.625, 3.122], [6.021, 2.77, 3.09], [5.975, 4.281, 1.185], [3.936, 0.185, 5.193], [3.946, 1.434, 7.36], [5.975, 2.882, 7.393], [6.079, 4.134, 5.11], [3.911, 5.602, 1.167], [3.962, 6.976, 3.014], [5.986, 8.442, 3.05], [6.107, 10.012, 1.089], [3.941, 5.649, 5.16], [3.965, 6.9, 7.49], [6.058, 8.476, 7.473], [5.966, 9.851, 5.242], [0.019, 0.051, 9.562], [0.027, 1.517, 11.392], [1.968, 2.88, 11.496], [2.015, 4.25, 9.594], [0.04, 0.136, 13.517], [0.035, 1.299, 15.871], [1.997, 3.01, 15.784], [1.916, 4.122, 13.497], [0.081, 5.537, 9.497], [0.037, 6.847, 11.553], [2.008, 8.537, 11.525], [1.897, 10.0, 9.49], [0.074, 5.515, 13.602], [0.045, 6.75, 15.749], [1.944, 8.574, 15.798], [2.007, 9.876, 13.639], [3.994, 0.109, 9.49], [3.967, 1.625, 11.522], [6.021, 2.77, 11.489], [5.975, 4.281, 9.585], [3.936, 0.185, 13.593], [3.946, 1.434, 15.76], [5.975, 2.882, 15.793], [6.079, 4.134, 13.51], [3.911, 5.602, 9.567], [3.962, 6.976, 11.414], [5.986, 8.442, 11.45], [6.107, 10.012, 9.489], [3.941, 5.649, 13.56], [3.965, 6.9, 15.89], [6.058, 8.476, 15.873], [5.966, 9.851, 13.641], [0.0, 0.001, 17.803], [0.0, 1.411, 19.81], [1.998, 2.827, 19.81], [1.998, 4.237, 17.803], [0.0, 0.001, 21.816], [0.0, 1.411, 23.823], [1.998, 2.827, 23.823], [1.998, 4.237, 21.816], [0.0, 0.001, 25.83], [0.0, 1.411, 27.836], [1.998, 2.827, 27.836], [1.998, 4.237, 25.83], [0.0, 0.001, 29.843], [0.0, 1.411, 31.85], [1.998, 2.827, 31.85], [1.998, 4.237, 29.843], [0.0, 5.652, 17.803], [0.0, 7.062, 19.81], [1.998, 8.478, 19.81], [1.998, 9.888, 17.803], [0.0, 5.652, 21.816], [0.0, 7.062, 23.823], [1.998, 8.478, 23.823], [1.998, 9.888, 21.816], [0.0, 5.652, 25.83], [0.0, 7.062, 27.836], [1.998, 8.478, 27.836], [1.998, 9.888, 25.83], [0.0, 5.652, 29.843], [0.0, 7.062, 31.85], [1.998, 8.478, 31.85], [1.998, 9.888, 29.843], [3.996, 0.001, 17.803], [3.996, 1.411, 19.81], [5.994, 2.827, 19.81], [5.994, 4.237, 17.803], [3.996, 0.001, 21.816], [3.996, 1.411, 23.823], [5.994, 2.827, 23.823], [5.994, 4.237, 21.816], [3.996, 0.001, 25.83], [3.996, 1.411, 27.836], [5.994, 2.827, 27.836], [5.994, 4.237, 25.83], [3.996, 0.001, 29.843], [3.996, 1.411, 31.85], [5.994, 2.827, 31.85], [5.994, 4.237, 29.843], [3.996, 5.652, 17.803], [3.996, 7.062, 19.81], [5.994, 8.478, 19.81], [5.994, 9.888, 17.803], [3.996, 5.652, 21.816], [3.996, 7.062, 23.823], [5.994, 8.478, 23.823], [5.994, 9.888, 21.816], [3.996, 5.652, 25.83], [3.996, 7.062, 27.836], [5.994, 8.478, 27.836], [5.994, 9.888, 25.83], [3.996, 5.652, 29.843], [3.996, 7.062, 31.85], [5.994, 8.478, 31.85], [5.994, 9.888, 29.843]]}, "superlattice_after_relaxing": {"cell_A": [[7.992, 0.0, 0.0], [0.0, 11.302, 0.0], [0.0, 0.0, 32.853]], "symbols": ["Zn", "S", "Zn", "S", "Cd", "Se", "Cd", "S", "Zn", "Se", "Cd", "S", "Zn", "Se", "Cd", "S", "Cd", "S", "Zn", "Se", "Cd", "S", "Cd", "Se", "Zn", "S", "Cd", "S", "Cd", "Se", "Cd", "Se", "Zn", "S", "Zn", "S", "Cd", "Se", "Cd", "S", "Zn", "Se", "Cd", "S", "Zn", "Se", "Cd", "S", "Cd", "S", "Zn", "Se", "Cd", "S", "Cd", "Se", "Zn", "S", "Cd", "S", "Cd", "Se", "Cd", "Se", "Al", "As", "Al", "As", "Al", "As", "Al", "As", "Al", "As", "Al", "As", "Al", "As", "Al", "As", "Al", "As", "Al", "As", "Al", "As", "Al", "As", "Al", "As", "Al", "As", "Al", "As", "Al", "As", "Al", "As", "Al", "As", "Al", "As", "Al", "As", "Al", "As", "Al", "As", "Al", "As", "Al", "As", "Al", "As", "Al", "As", "Al", "As", "Al", "As", "Al", "As", "Al", "As", "Al", "As", "Al", "As"], "positions_A": [[0.012, 0.037, 0.944], [0.028, 1.383, 2.898], [1.968, 2.76, 2.986], [2.008, 4.149, 1.026], [0.036, 0.01, 5.031], [0.033, 1.154, 7.398], [1.999, 2.859, 7.305], [1.923, 3.979, 5.011], [0.079, 5.555, 0.945], [0.047, 6.69, 3.114], [2.008, 8.394, 3.021], [1.891, 9.88, 0.962], [0.079, 5.365, 5.16], [0.05, 6.614, 7.297], [1.95, 8.446, 7.303], [2.011, 9.749, 5.135], [4.0, 0.054, 0.962], [3.967, 1.501, 3.062], [6.023, 2.65, 2.965], [5.981, 4.184, 1.03], [3.945, 0.061, 5.138], [3.954, 1.289, 7.321], [5.979, 2.749, 7.317], [6.084, 3.987, 5.015], [3.914, 5.605, 0.953], [3.956, 6.814, 2.94], [5.99, 8.274, 2.939], [6.111, 9.876, 0.965], [3.95, 5.509, 5.096], [3.969, 6.767, 7.421], [6.064, 8.347, 7.371], [5.968, 9.711, 5.124], [0.023, -0.098, 9.494], [0.028, 1.375, 11.324], [1.971, 2.736, 11.435], [2.019, 4.106, 9.525], [0.035, -0.004, 13.455], [0.017, 1.218, 15.81], [2.024, 2.931, 15.824], [1.923, 3.936, 13.461], [0.083, 5.399, 9.448], [0.042, 6.688, 11.523], [2.008, 8.396, 11.476], [1.901, 9.847, 9.422], [0.069, 5.318, 13.559], [0.027, 6.724, 15.637], [1.953, 8.558, 15.804], [2.016, 9.765, 13.573], [3.997, -0.032, 9.464], [3.968, 1.476, 11.51], [6.02, 2.628, 11.439], [5.974, 4.138, 9.527], [3.95, 0.066, 13.624], [3.968, 1.254, 15.878], [5.953, 2.857, 15.923], [6.081, 3.924, 13.51], [3.912, 5.468, 9.501], [3.962, 6.823, 11.367], [5.991, 8.29, 11.379], [6.11, 9.861, 9.411], [3.957, 5.452, 13.489], [3.975, 6.837, 15.76], [6.043, 8.483, 15.872], [5.964, 9.727, 13.552], [0.005, 0.056, 17.924], [-0.005, 1.542, 19.872], [1.999, 2.942, 19.912], [2.003, 4.365, 17.945], [-0.003, 0.127, 21.881], [-0.003, 1.541, 23.885], [1.994, 2.958, 23.905], [1.994, 4.367, 21.901], [-0.003, 0.133, 25.891], [-0.003, 1.542, 27.896], [1.998, 2.957, 27.925], [1.995, 4.363, 25.914], [0.002, 0.126, 29.894], [0.007, 1.515, 31.893], [1.981, 2.937, 31.893], [1.992, 4.395, 29.926], [0.008, 5.716, 17.862], [-0.004, 7.2, 19.826], [1.997, 8.605, 19.904], [2.002, 10.007, 17.924], [-0.003, 5.784, 21.85], [-0.002, 7.186, 23.87], [1.994, 8.604, 23.903], [1.994, 10.015, 21.903], [-0.002, 5.78, 25.883], [-0.003, 7.202, 27.88], [1.997, 8.608, 27.906], [1.995, 10.02, 25.902], [0.001, 5.811, 29.894], [0.008, 7.129, 31.951], [1.977, 8.56, 31.915], [1.992, 10.001, 29.926], [3.985, 0.092, 17.856], [3.996, 1.533, 19.846], [5.988, 2.952, 19.919], [5.987, 4.387, 17.965], [3.994, 0.123, 21.861], [3.992, 1.543, 23.862], [5.991, 2.956, 23.903], [5.992, 4.369, 21.909], [3.992, 0.134, 25.865], [3.994, 1.536, 27.867], [5.989, 2.96, 27.906], [5.991, 4.366, 25.902], [3.99, 0.116, 29.859], [3.986, 1.593, 31.776], [6.01, 2.904, 31.823], [5.996, 4.4, 29.897], [3.987, 5.733, 17.915], [3.994, 7.202, 19.872], [5.989, 8.613, 19.904], [5.985, 10.02, 17.926], [3.993, 5.78, 21.878], [3.992, 7.189, 23.888], [5.992, 8.602, 23.908], [5.993, 10.013, 21.909], [3.992, 5.78, 25.896], [3.994, 7.195, 27.898], [5.99, 8.612, 27.914], [5.99, 10.02, 25.907], [3.992, 5.816, 29.923], [3.988, 7.177, 31.962], [6.015, 8.55, 31.928], [5.995, 10.001, 29.94]]}, "run_times": ["r²SCAN+rVV10 relaxation of a strained layer in VASP, 2 runs (4 to 32 atoms): 49 to 2,128 s each on 16 vCPUs (AMD EPYC, Intel Xeon).", "r²SCAN and HSE06 levels of a strained layer in VASP, 2 runs (4 to 32 atoms): 58 to 1,885 s each on 16 vCPUs (AMD EPYC).", "r²SCAN levels of a strained layer, without and with spin–orbit coupling, in VASP, 2 runs (4 to 32 atoms): 23 to 1,752 s each on 16 vCPUs (AMD EPYC).", "r²SCAN relaxation of the superlattice in VASP, 2 runs (128 atoms): 3,806 to 4,269 s each on 60 vCPUs (Intel Xeon)."]}